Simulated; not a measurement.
{"formula": "CaAg2Ga", "space_group": "Pnma", "property": "optical response and colour of a metal", "method": {"name": "r²SCAN", "program": "dft", "known_error": "In our tests on 21 metals, its reflectance near 633 nm missed the measured one by 4 percentage points in the median, but by 19 to 28 in copper, TiN and AuAl₂, and in an earlier test by 38 in VN."}, "notes": ["The spectrum is that of independent particles, without local fields or spin–orbit coupling. The free electrons' damping isn't calculated, but taken as 0.1 eV. The transitions between bands are smeared by 0.1 eV, and their lifetimes, which would smooth peaks and dips, are left out.", "A reflectance is a flat surface's at normal incidence, and the colour is that of its mirror reflection in daylight. They and ε are means over polarisations. The film is free-standing and has that mean ε, and the sunlight is AM1.5G. The sphere is far smaller than the wavelength, and a value for a range is a mean over photon energy.", "r²SCAN puts the filled d bands of Ag too high, so any transitions from them begin too low, in a true metal by some tenths of an eV.", "The lowest plasmon is taken as the first energy at which ε₁ rises through zero with an ε₂ under 2, or under 5 if that zero is sharp. The strongest peak of energy loss can lie far higher. Over 8 eV ε₁ often grazes zero, so the plasmon can be many eV wide, and another zero could have counted. Its energy hasn't been tested against measurement."], "values": {"unscreened_plasma_energy_of_free_electrons_eV": 2.92, "least_unscreened_plasma_energy_over_polarisations_eV": 2.17, "polarisation_of_plasmon_and_onset": "along b", "lowest_plasmon_eV": 9.53, "interband_onset_eV": null, "reflectance_percent": {"450 nm": 64, "550 nm": 62, "633 nm": 61, "650 nm": 61}, "permittivity_at_633_nm": {"ε1": -5.9, "ε2": 20}, "interband_ε2": {"0.5 eV": 61, "0.75 eV": 43, "1 eV": 48, "1.25 eV": 38, "1.5 eV": 28, "2 eV": 20, "3 eV": 7.8, "5 eV": 4.7}, "plasmonic_quality_−ε1/ε2_at_633_nm": 0.29, "colour_CIELAB": {"L*": 83, "a*": -1, "b*": -2, "C*": 2}, "sunlight_absorbed_by_an_opaque_piece_percent": 36, "daylight_through_a_10_nm_film_percent": 23, "width_of_hyperbolic_range_eV": 0.0, "absorption_of_a_small_sphere_in_water_um2_per_um3": {"400 to 700 nm": 18, "700 to 1350 nm": 4.5}, "mean_interband_ε2_from_800_to_2500_nm": 42}, "structure": {"cell": {"a": 7.792, "b": 7.393, "c": 5.759}, "sites": [["Ca", "4c", 0.0304, 0.25, 0.1366], ["Ag", "8d", 0.1774, 0.0552, 0.5918], ["Ga", "4c", 0.3753, 0.25, 0.8645]], "relaxed_in": "r²SCAN", "starting_structure": "a calculated one from the Alexandria database"}, "ground_state": {"method": "r²SCAN", "program": "dft", "energy_above_hull_meV_per_atom": 20, "magnetic_order": "none"}, "notes_on_the_results": {"notes": ["The free electrons' plasma energy is 2.92 eV (2.2 along a, 3.6 along b and 2.8 along c). The plasmon is given for light polarised along b, where the crystal conducts best. That polarisation's ε₁ first rises through zero at 0.81 eV, but with an ε₂ of 51 that is too damped to count as a plasmon. The lowest zero that is sharp, or has little loss, is the plasmon at 9.53 eV.", "Up to 8 eV, the mean ε₂ of the transitions between bands has a local peak of 4.8 at 5.2 eV. For light polarised along b, the ε₂ of the transitions between bands is already over 1 at 0.3 eV, the lowest energy that is looked at, so no onset is given. A clear window, in which it stays under 1 just above the plasmon, is looked for only where the plasmon lies under 5 eV.", "At 633 nm, by axis, ε is −3.8 + 28i along a, −11 + 16i along b and −2.6 + 17i along c. Depending on the polarisation, it reflects 61% along a, 67% along b and 54% along c, a contrast of 13 points.", "Between 0.5 and 5 eV, a small sphere of it in water absorbs with its most prominent peak at 3.99 eV, where its cross-section for each volume is 117 μm² per μm³ and ε is −2.9 + 2.9i for the polarisation that absorbs most. The sphere's plasmon needs ε₁ near −3.5 and a small ε₂.", "From 0.35 eV to 0.86 eV, ε₁ is negative for one polarisation and positive for another, and that is the widest of several such stretches. But to count as hyperbolic it has to be larger in size than ε₂ in both, and no such range is 0.05 eV wide. Within that stretch it comes nearest at 0.61 eV, where ε is 20 + 45i along a, −27 + 61i along b and −16 + 45i along c."]}, "run_times": {"this_property": ["r²SCAN single point with independent-particle optics (16 atoms, 200 k-points, 100-point k-mesh for the optics, 239 bands, k·p interpolation between the k-points): 35 s on 16 vCPUs (AMD EPYC)."]}}